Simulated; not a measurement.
{"subject": "A step of wet etching: the In–O bond of In(OH)F(H₂O)–OIn(OH)₂(H₂O), attacked in water by HF₂⁻, with 3 further water molecules", "context": "The cluster is a free molecule that stands for one site of In₂O₃, with no lattice to hold it. A metal starts with at most four neighbours here, fewer than it has in many solids, and so may react far more easily than its film. Its levels include its uptake of water, which is taken to be fast, so they aren't like for like with a nonmetal's. It can take up only the case's own few waters, which it shares with any second metal, so it may still have too few. The etchant is met in buffered and dilute HF. Clusters and etchants are crossed systematically, so this needn't be a workable etch, and one step's rate isn't a film's etch rate.", "cluster_smiles": "[OH][In]([OH])(<-[OH2])[O:2][In:1]([OH])(<-[OH2])[F]", "etchant_smiles": "[F-:3].F", "numbered_atoms": "1 is the centre, 2 leaves it, and 3 or an atom like it attacks. Protons on N, O, S and halogens are free to move, so the names are of the starting forms.", "total_charge": -1, "method": {"search": "A learned potential (OrbMol-v2), with a correction for the solvent that we fitted to DFT, searched at random for the complexes, intermediates and saddles, with protons passing directly or by way of the other molecules. It kept only paths on which the named etchant breaks the named bond, though a water may bind the centre too, and which leave the cluster's other bonds whole. So an attack by another of the molecules, on another bond or on a capping group may be faster. It also left out structures with a further bridge to a metal, which can be much lower. Most of that search ran on a quicker network that we taught to copy the potential, which then refined the lowest. A second search tried more of the waters on each metal, and other ways of sharing them and their protons, at the minima and saddles of the likelier paths, and a third did so again at those that then seemed to decide the barrier. DFT converged those that seemed clearly lower, and ωB97M-V chose among them. B3LYP-D4 binds each of a metal's ligands about 10 kJ/mol more weakly than ωB97M-V. That, and its liking for H₃O⁺, were then allowed for in choosing those forms, the paths and the side wells. All structures are closed shells, so no path by way of radicals, or of the solid's own electrons and holes, was searched.", "structures_and_vibrations": "B3LYP-D4 in PySCF, in a C-PCM continuum of water with SMD's radii (but at least 2 Å for metals), then converged the lowest candidates, followed each saddle downhill to both its ends by relaxations in short steps, and gave the vibrations, by differences of its forces. Its basis is def2-SVP on H to F, and def2-TZVP on heavier atoms without the main groups' f functions, with diffuse functions on N, chalcogens and halogens. Every structure, vibration and energy here is from DFT or beyond. ", "energies": "Final energies are single points by PySCF, in the def2-TZVPD basis with density fitting, in SMD's continuum of water at 25 °C, with SMD18's radii for Br and I and at least 2 Å for each metal. Elements past Kr have def2's scalar-relativistic core potentials, and there is no other relativity, no spin–orbit coupling and no counterpoise correction. The second continuum is C-PCM, with 1.2 times the van der Waals radii (1.32 Å for H, and at least 2.4 Å for metals) and no surface tensions. The values in a vacuum are on the same structures. There most ions with two or more negative charges don't bind their last electrons, which only the basis holds in. CCSD(T) is a composite estimate of its basis limit in a vacuum, with ωB97M-V's solvation energy added: Hartree–Fock in quadruple zeta, MP2's correlation extrapolated from triple and quadruple zeta (both by PySCF), and Psi4's DLPNO-CCSD(T) less its local MP2 in triple zeta, with its normal cut-offs, but for a tight one on pairs and looser ones on triples. The bases are jun-cc-pV(n+d)Z for H, B to F and Al to Cl, cc-pwCVnZ for the d block, and aug-cc-pwCVnZ less its highest diffuse shell for the heavier p block, with core potentials from Cu on. The d block's outer cores and the heavier p block's d shells are correlated, and other cores are frozen. On 14 small reactions of ours, the local approximation was 0.014 eV (0.6% of their mean size) from canonical CCSD(T) on average, and at most 0.04 eV (3%), and bound every complex a little too weakly.", "charges_and_bond_orders": "Charges, Wiberg's bond orders (both in intrinsic atomic orbitals) and frontier levels are ωB97M-V's in SMD. Atoms are numbered by their lines in that point's own structure, and angles are in degrees.", "free_energies": "A free energy adds to each method's energy the zero-point and thermal terms of a rigid rotor and harmonic oscillator, with Grimme's free-rotor entropy for soft modes, at 1 mol/L. Each state is the lowest arrangement that was found for it, with no symmetry number or entropy of conformers, so values are for one bond. Changes of conformer and of hydrogen bonds, the moves of protons away from an intermediate's centre or within the reactants' and products' complexes, and a metal's uptake of water are all taken to be fast.", "barriers_and_rates": "The barrier is the largest rise in free energy along the path, from the separate reactants, their complex, or any intermediate that is reached before that rise's top. B3LYP-D4, with estimated thermal terms, judges which minima off the path are so reached. But where such a minimum seemed deep enough to raise the barrier, and its way in lay within about 30 kJ/mol of that top, ωB97M-V at 25 °C settles it for all methods. Every method's barrier is along the path that is lowest by ωB97M-V, which needn't be its own lowest. Rates are Eyring's, with no tunnelling or recrossing. The continuum is that of pure water at 25 °C at every temperature, which is a rough stand-in for a hot or concentrated bath, and its own entropy is counted in the energy. Bringing molecules together costs a gas's entropy here, so a barrier from the separate reactants probably grows too fast with temperature, by roughly 15 kJ/mol in 100 K, and these rates give no reliable activation energy."}, "known_errors": "These calculations missed their check against measurements, in every method. On 31 measured rates of molecules in water, ωB97M-V's barriers are 13 kJ/mol (17%) off on average, which is over a hundredfold in rate. It orders 49 of 53 clearly different pairs of molecules' rates rightly, but its differences are about as far off as the measured ones are large. Against 19 etch rates of Si, Ge and their compounds, each taken as one site's barrier, it's 27 kJ/mol (30%) off, and orders only 16 of 21 clear pairs rightly, so it doesn't predict selectivities. Its 22 activation energies are 30 kJ/mol (51%) too low on average. No molecule tested an oxidation, fluoride's attack on Si, or any bond of Si or Ge but Si–O, and nothing tested HfO₂, ZrO₂, a low-k film or any III–V compound but AlN. For metals, ωB97M-V's barriers are 15 kJ/mol (29%) too low on average for eight exchanges on dissolved Al and Ga. Against nine etch rates of metals' oxides they are 44 (54%) too low, and order only 8 of 14 clear pairs rightly. In our own tests, three new searches in place of the one, with an earlier and less thorough way of following them up, moved 102 barriers by 4 kJ/mol (6%) on average, 13 of them by over 10, and by at most 26. Converging and vibrating the structures again in a triple-zeta basis on every atom moved 21 smaller cases' barriers by 1.2 kJ/mol (1.4%) on average, and by at most 4. The forces leave out the grid's response. Adding it, on a finer grid, moved 34 structures' free energies by 0.3 kJ/mol on average (0.4% of a typical barrier), and by at most 3.", "separate_reactants": {"about": "The zero of every level is the cluster alone at 1 mol/L, and the etchant together with its waters at 1 mol/L, each in the continuum. The cluster's form has OH(In) and OH(In)(In) in place of the named form's O(In)(In) and OH₂(In), since none was found that is clearly lower by ωB97M-V. Its metal has taken up no more water there, so the other levels include any that it then binds. The etchant's waters are arranged as in a further search, for forms with fewer hydrogen bonds, whose softer vibrations lower the free energy. ", "cluster": {"centre": "In6", "centre's_charge": 1.7, "centre's_neighbours": [{"atoms": "In6–O5", "group": "OH(In), which leaves", "length_ang": 2.131, "bond_order": 0.41, "charge": -0.91, "hydrogen_bonds_accepted": 0}, {"atoms": "In6–O7", "group": "OH", "length_ang": 2.029, "bond_order": 0.66, "charge": -0.97, "hydrogen_bonds_accepted": 0, "angle_from_the_leaving_atom": 116}, {"atoms": "In6–O8", "group": "OH", "length_ang": 2.073, "bond_order": 0.52, "charge": -0.91, "hydrogen_bonds_accepted": 1, "angle_from_the_leaving_atom": 98}, {"atoms": "In6–F9", "group": "F", "length_ang": 2.057, "bond_order": 0.43, "charge": -0.69, "hydrogen_bonds_accepted": 1, "angle_from_the_leaving_atom": 95}], "highest_filled_eV": -10.816, "lowest_empty_eV": -0.201, "imaginary_modes_counted_as_real_per_cm": ["39i"]}, "etchant_with_its_waters": {"molecules": "HF₂⁻ + 3 H₂O", "highest_filled_eV": -11.33, "imaginary_modes_counted_as_real_per_cm": ["52i"]}}, "mechanism": "binding first: the metal takes a new group, beside its waters or in place of one, and the bond breaks afterwards", "lowest_path_found": [{"point": "the reactants' complex", "molecules": "In₂H₁₄O₉F⁺ + 2 F⁻", "free_energy_at_25_C_kJ_per_mol": {"ωB97M-V": -61.9, "PBE0-D3(BJ)": -50.6, "r²SCAN-D4": -80.0, "LC-ωPBE-D3(BJ)": -54.1, "ωB97M-V in C-PCM": -100.8}, "energy_without_thermal_terms_by_ωB97M-V_kJ_per_mol": -162.1, "centre": "In6", "centre's_charge": 1.6, "centre's_neighbours": [{"atoms": "In6–O5", "group": "OH(In), which leaves", "length_ang": 2.194, "bond_order": 0.34, "charge": -0.91, "hydrogen_bonds_accepted": 0}, {"atoms": "In6–O7", "group": "OH₂", "length_ang": 2.263, "bond_order": 0.3, "charge": -0.77, "hydrogen_bonds_accepted": 0, "angle_from_the_leaving_atom": 90}, {"atoms": "In6–O8", "group": "OH", "length_ang": 2.113, "bond_order": 0.47, "charge": -0.92, "hydrogen_bonds_accepted": 1, "angle_from_the_leaving_atom": 87}, {"atoms": "In6–F9", "group": "F", "length_ang": 2.073, "bond_order": 0.44, "charge": -0.72, "hydrogen_bonds_accepted": 0, "angle_from_the_leaving_atom": 175}, {"atoms": "In6–O12", "group": "OH₂", "length_ang": 2.26, "bond_order": 0.3, "charge": -0.78, "hydrogen_bonds_accepted": 0, "angle_from_the_leaving_atom": 86}, {"atoms": "In6–O13", "group": "OH₂", "length_ang": 2.265, "bond_order": 0.29, "charge": -0.77, "hydrogen_bonds_accepted": 0, "angle_from_the_leaving_atom": 85}]}, {"point": "saddle 1", "what": "Between the two ends of its descents, In6–F10 forms.", "unstable_mode_per_cm": "107i", "that_mode_mostly_changes": ["In6–F10"], "free_energy_at_25_C_kJ_per_mol": {"ωB97M-V": -35.6, "PBE0-D3(BJ)": -18.9, "r²SCAN-D4": -52.7, "LC-ωPBE-D3(BJ)": -24.4, "ωB97M-V in C-PCM": -72.0}, "energy_without_thermal_terms_by_ωB97M-V_kJ_per_mol": -127.7, "centre": "In6", "centre's_charge": 1.61, "centre's_neighbours": [{"atoms": "In6–O5", "group": "OH(In), which leaves", "length_ang": 2.152, "bond_order": 0.38, "charge": -0.9, "hydrogen_bonds_accepted": 0}, {"atoms": "In6–O4", "group": "OH", "length_ang": 2.078, "bond_order": 0.56, "charge": -1.01, "hydrogen_bonds_accepted": 0, "angle_from_the_leaving_atom": 95}, {"atoms": "In6–O7", "group": "OH₂", "length_ang": 2.196, "bond_order": 0.34, "charge": -0.79, "hydrogen_bonds_accepted": 0, "angle_from_the_leaving_atom": 89}, {"atoms": "In6–O8", "group": "OH₂", "length_ang": 2.221, "bond_order": 0.31, "charge": -0.75, "hydrogen_bonds_accepted": 0, "angle_from_the_leaving_atom": 86}, {"atoms": "In6–F9", "group": "F", "length_ang": 2.068, "bond_order": 0.44, "charge": -0.73, "hydrogen_bonds_accepted": 0, "angle_from_the_leaving_atom": 171}, {"atoms": "In6–F10", "group": "F", "length_ang": 2.826, "bond_order": 0.11, "charge": -0.7, "hydrogen_bonds_accepted": 2, "angle_from_the_leaving_atom": 96}], "other_imaginary_modes_counted_as_real_per_cm": ["44i"]}, {"point": "intermediate 1", "what": "an intermediate with the bond whole, and a new group other than water on the metal", "molecules": "In₂H₁₂O₈F₂ + F⁻ + H₂O", "free_energy_at_25_C_kJ_per_mol": {"ωB97M-V": -79.0, "PBE0-D3(BJ)": -64.1, "r²SCAN-D4": -94.5, "LC-ωPBE-D3(BJ)": -68.0, "ωB97M-V in C-PCM": -118.7}, "energy_without_thermal_terms_by_ωB97M-V_kJ_per_mol": -179.3, "centre": "In6", "centre's_charge": 1.59, "centre's_neighbours": [{"atoms": "In6–O5", "group": "OH(In), which leaves", "length_ang": 2.195, "bond_order": 0.34, "charge": -0.91, "hydrogen_bonds_accepted": 0}, {"atoms": "In6–O7", "group": "OH", "length_ang": 2.123, "bond_order": 0.46, "charge": -0.93, "hydrogen_bonds_accepted": 1, "angle_from_the_leaving_atom": 89}, {"atoms": "In6–O8", "group": "OH₂", "length_ang": 2.288, "bond_order": 0.28, "charge": -0.78, "hydrogen_bonds_accepted": 0, "angle_from_the_leaving_atom": 90}, {"atoms": "In6–F9", "group": "F", "length_ang": 2.116, "bond_order": 0.38, "charge": -0.69, "hydrogen_bonds_accepted": 1, "angle_from_the_leaving_atom": 173}, {"atoms": "In6–F11", "group": "F", "length_ang": 2.082, "bond_order": 0.42, "charge": -0.73, "hydrogen_bonds_accepted": 0, "angle_from_the_leaving_atom": 92}, {"atoms": "In6–O12", "group": "OH₂", "length_ang": 2.287, "bond_order": 0.28, "charge": -0.76, "hydrogen_bonds_accepted": 0, "angle_from_the_leaving_atom": 84}]}, {"point": "saddle 2", "what": "Between the two ends of its descents, In6–F10 forms.", "unstable_mode_per_cm": "103i", "that_mode_mostly_changes": ["In6–F10"], "free_energy_at_25_C_kJ_per_mol": {"ωB97M-V": -37.9, "PBE0-D3(BJ)": -19.2, "r²SCAN-D4": -52.4, "LC-ωPBE-D3(BJ)": -25.3, "ωB97M-V in C-PCM": -82.1}, "energy_without_thermal_terms_by_ωB97M-V_kJ_per_mol": -131.3, "centre": "In6", "centre's_charge": 1.61, "centre's_neighbours": [{"atoms": "In6–O5", "group": "OH(In), which leaves", "length_ang": 2.159, "bond_order": 0.38, "charge": -0.91, "hydrogen_bonds_accepted": 0}, {"atoms": "In6–O7", "group": "OH₂", "length_ang": 2.212, "bond_order": 0.32, "charge": -0.79, "hydrogen_bonds_accepted": 0, "angle_from_the_leaving_atom": 87}, {"atoms": "In6–O8", "group": "OH", "length_ang": 2.098, "bond_order": 0.5, "charge": -0.94, "hydrogen_bonds_accepted": 1, "angle_from_the_leaving_atom": 90}, {"atoms": "In6–F9", "group": "F", "length_ang": 2.082, "bond_order": 0.42, "charge": -0.73, "hydrogen_bonds_accepted": 0, "angle_from_the_leaving_atom": 174}, {"atoms": "In6–F10", "group": "F", "length_ang": 2.854, "bond_order": 0.1, "charge": -0.71, "hydrogen_bonds_accepted": 2, "angle_from_the_leaving_atom": 98}, {"atoms": "In6–F11", "group": "F", "length_ang": 2.072, "bond_order": 0.43, "charge": -0.73, "hydrogen_bonds_accepted": 0, "angle_from_the_leaving_atom": 90}]}, {"point": "intermediate 2", "what": "an intermediate with the bond whole, and a new group other than water on the metal", "molecules": "In₂H₁₂O₈F₃⁻ + H₂O", "free_energy_at_25_C_kJ_per_mol": {"ωB97M-V": -83.9, "PBE0-D3(BJ)": -59.4, "r²SCAN-D4": -97.2, "LC-ωPBE-D3(BJ)": -69.5, "ωB97M-V in C-PCM": -130.0}, "energy_without_thermal_terms_by_ωB97M-V_kJ_per_mol": -175.4, "centre": "In6", "centre's_charge": 1.62, "centre's_neighbours": [{"atoms": "In6–O5", "group": "OH(In), which leaves", "length_ang": 2.162, "bond_order": 0.37, "charge": -0.91, "hydrogen_bonds_accepted": 0}, {"atoms": "In6–O7", "group": "OH₂", "length_ang": 2.254, "bond_order": 0.29, "charge": -0.77, "hydrogen_bonds_accepted": 0, "angle_from_the_leaving_atom": 85}, {"atoms": "In6–O8", "group": "OH₂", "length_ang": 2.257, "bond_order": 0.28, "charge": -0.77, "hydrogen_bonds_accepted": 0, "angle_from_the_leaving_atom": 94}, {"atoms": "In6–F9", "group": "F", "length_ang": 2.08, "bond_order": 0.42, "charge": -0.73, "hydrogen_bonds_accepted": 0, "angle_from_the_leaving_atom": 176}, {"atoms": "In6–F10", "group": "F", "length_ang": 2.086, "bond_order": 0.42, "charge": -0.74, "hydrogen_bonds_accepted": 0, "angle_from_the_leaving_atom": 90}, {"atoms": "In6–F11", "group": "F", "length_ang": 2.115, "bond_order": 0.37, "charge": -0.7, "hydrogen_bonds_accepted": 1, "angle_from_the_leaving_atom": 88}]}, {"point": "saddle 3", "what": "Between the two ends of its descents, In6–O5 breaks.", "unstable_mode_per_cm": "68i", "that_mode_mostly_changes": ["O5–In6"], "free_energy_at_25_C_kJ_per_mol": {"ωB97M-V": -41.8, "PBE0-D3(BJ)": -22.1, "r²SCAN-D4": -55.3, "LC-ωPBE-D3(BJ)": -29.4, "ωB97M-V in C-PCM": -81.3}, "energy_without_thermal_terms_by_ωB97M-V_kJ_per_mol": -119.4, "centre": "In6", "centre's_charge": 1.64, "centre's_neighbours": [{"atoms": "In6–O5", "group": "OH(In), which leaves", "length_ang": 3.161, "bond_order": 0.05, "charge": -0.94, "hydrogen_bonds_accepted": 1}, {"atoms": "In6–O7", "group": "OH₂", "length_ang": 2.23, "bond_order": 0.31, "charge": -0.77, "hydrogen_bonds_accepted": 0, "angle_from_the_leaving_atom": 88}, {"atoms": "In6–O8", "group": "OH", "length_ang": 2.083, "bond_order": 0.5, "charge": -0.92, "hydrogen_bonds_accepted": 1, "angle_from_the_leaving_atom": 81}, {"atoms": "In6–F9", "group": "F", "length_ang": 2.056, "bond_order": 0.45, "charge": -0.72, "hydrogen_bonds_accepted": 0, "angle_from_the_leaving_atom": 165}, {"atoms": "In6–F10", "group": "F", "length_ang": 2.068, "bond_order": 0.41, "charge": -0.7, "hydrogen_bonds_accepted": 1, "angle_from_the_leaving_atom": 60}, {"atoms": "In6–F11", "group": "F", "length_ang": 2.103, "bond_order": 0.39, "charge": -0.7, "hydrogen_bonds_accepted": 1, "angle_from_the_leaving_atom": 89}], "other_imaginary_modes_counted_as_real_per_cm": ["19i"]}, {"point": "the products' complex", "molecules": "InH₅O₃F₃⁻ + InH₇O₅ + H₂O", "free_energy_at_25_C_kJ_per_mol": {"ωB97M-V": -56.1, "PBE0-D3(BJ)": -40.4, "r²SCAN-D4": -69.8, "LC-ωPBE-D3(BJ)": -46.6, "ωB97M-V in C-PCM": -96.5}, "energy_without_thermal_terms_by_ωB97M-V_kJ_per_mol": -139.3, "centre": "In6", "centre's_charge": 1.6, "centre's_neighbours": [{"atoms": "In6–O5", "group": "OH₂(In), which leaves", "length_ang": 4.008, "bond_order": 0, "charge": -0.77, "hydrogen_bonds_accepted": 0}, {"atoms": "In6–O1", "group": "OH₂", "length_ang": 2.262, "bond_order": 0.29, "charge": -0.77, "hydrogen_bonds_accepted": 0}, {"atoms": "In6–O7", "group": "OH₂", "length_ang": 2.268, "bond_order": 0.28, "charge": -0.76, "hydrogen_bonds_accepted": 0}, {"atoms": "In6–O8", "group": "OH", "length_ang": 2.127, "bond_order": 0.44, "charge": -0.92, "hydrogen_bonds_accepted": 1}, {"atoms": "In6–F9", "group": "F", "length_ang": 2.095, "bond_order": 0.41, "charge": -0.74, "hydrogen_bonds_accepted": 0}, {"atoms": "In6–F10", "group": "F", "length_ang": 2.086, "bond_order": 0.41, "charge": -0.74, "hydrogen_bonds_accepted": 0}, {"atoms": "In6–F11", "group": "F", "length_ang": 2.136, "bond_order": 0.36, "charge": -0.7, "hydrogen_bonds_accepted": 1}]}], "barrier": {"at_25_C_kJ_per_mol": {"ωB97M-V": 42.2, "PBE0-D3(BJ)": 44.9, "r²SCAN-D4": 42.1, "LC-ωPBE-D3(BJ)": 42.7, "ωB97M-V in C-PCM": 48.7}, "range_over_the_methods_kJ_per_mol": 6.6, "that_range_as_percent_of_ωB97M-V's_barrier": 16, "by_ωB97M-V_it_runs": "from intermediate 2 to saddle 3", "its_parts_by_ωB97M-V_kJ_per_mol": {"energy_in_a_vacuum": 61.2, "the_continuum": -5.1, "zero_point_energy": -7.9, "thermal_enthalpy": 2.7, "minus_T_times_entropy": -8.7}, "the_same_rise_by_the_structures'_B3LYP-D4_kJ_per_mol": 41.1}, "rates": [{"celsius": 25, "barrier_by_ωB97M-V_kJ_per_mol": 42.2, "log10_of_the_rate_per_second_with_1_mol_per_L_of_etchant": {"ωB97M-V": 5.4, "PBE0-D3(BJ)": 4.9, "r²SCAN-D4": 5.4, "LC-ωPBE-D3(BJ)": 5.3, "ωB97M-V in C-PCM": 4.3}}, {"celsius": 80, "barrier_by_ωB97M-V_kJ_per_mol": 41.4, "log10_of_the_rate_per_second_with_1_mol_per_L_of_etchant": {"ωB97M-V": 6.7, "PBE0-D3(BJ)": 6.3, "r²SCAN-D4": 6.7, "LC-ωPBE-D3(BJ)": 6.6, "ωB97M-V in C-PCM": 5.8}}], "another_path": {"mechanism": "binding first: the metal takes a new group, beside its waters or in place of one, and the bond breaks afterwards", "points": ["the reactants' complex", "saddle 1", "intermediate 1", "saddle 2", "intermediate 2", {"point": "saddle 4", "what": "Between the two ends of its descents, H24 moves from O12 to O5 and H27 moves from O14 to O12.", "unstable_mode_per_cm": "982i", "that_mode_mostly_changes": ["O12–H24", "O5–H24", "O14–H27", "O12–H27"], "free_energy_at_25_C_kJ_per_mol": {"ωB97M-V": -37.8, "PBE0-D3(BJ)": -25.4, "r²SCAN-D4": -67.4, "LC-ωPBE-D3(BJ)": -31.7, "ωB97M-V in C-PCM": -80.3}, "energy_without_thermal_terms_by_ωB97M-V_kJ_per_mol": -108.6, "centre": "In6", "centre's_charge": 1.63, "centre's_neighbours": [{"atoms": "In6–O5", "group": "OH₂(In), which leaves", "length_ang": 2.252, "bond_order": 0.28, "charge": -0.77, "hydrogen_bonds_accepted": 0}, {"atoms": "In6–O1", "group": "OH₂", "length_ang": 2.225, "bond_order": 0.3, "charge": -0.78, "hydrogen_bonds_accepted": 0, "angle_from_the_leaving_atom": 84}, {"atoms": "In6–O8", "group": "OH₂", "length_ang": 2.23, "bond_order": 0.3, "charge": -0.77, "hydrogen_bonds_accepted": 0, "angle_from_the_leaving_atom": 88}, {"atoms": "In6–F9", "group": "F", "length_ang": 2.082, "bond_order": 0.42, "charge": -0.74, "hydrogen_bonds_accepted": 0, "angle_from_the_leaving_atom": 89}, {"atoms": "In6–F10", "group": "F", "length_ang": 2.082, "bond_order": 0.42, "charge": -0.74, "hydrogen_bonds_accepted": 0, "angle_from_the_leaving_atom": 90}, {"atoms": "In6–F11", "group": "F", "length_ang": 2.082, "bond_order": 0.42, "charge": -0.74, "hydrogen_bonds_accepted": 0, "angle_from_the_leaving_atom": 175}], "other_changing_bonds": [{"atoms": "O5–H24", "length_ang": 1.193, "bond_order": 0.43}, {"atoms": "O12–H24", "length_ang": 1.231, "bond_order": 0.4}, {"atoms": "O12–H27", "length_ang": 1.119, "bond_order": 0.52}, {"atoms": "O14–H27", "length_ang": 1.331, "bond_order": 0.33}]}, {"point": "intermediate 3", "what": "an intermediate with the bond whole, and a new group other than water on the metal", "molecules": "In₂H₁₂O₈F₃⁻ + H₂O", "free_energy_at_25_C_kJ_per_mol": {"ωB97M-V": -43.2, "PBE0-D3(BJ)": -22.2, "r²SCAN-D4": -57.3, "LC-ωPBE-D3(BJ)": -28.8, "ωB97M-V in C-PCM": -80.3}, "energy_without_thermal_terms_by_ωB97M-V_kJ_per_mol": -131.8, "centre": "In6", "centre's_charge": 1.62, "centre's_neighbours": [{"atoms": "In6–O5", "group": "OH₂(In), which leaves", "length_ang": 2.375, "bond_order": 0.2, "charge": -0.69, "hydrogen_bonds_accepted": 0}, {"atoms": "In6–O7", "group": "OH₂", "length_ang": 2.239, "bond_order": 0.3, "charge": -0.77, "hydrogen_bonds_accepted": 0, "angle_from_the_leaving_atom": 89}, {"atoms": "In6–O8", "group": "OH", "length_ang": 2.117, "bond_order": 0.45, "charge": -0.93, "hydrogen_bonds_accepted": 1, "angle_from_the_leaving_atom": 81}, {"atoms": "In6–F9", "group": "F", "length_ang": 2.079, "bond_order": 0.42, "charge": -0.74, "hydrogen_bonds_accepted": 0, "angle_from_the_leaving_atom": 178}, {"atoms": "In6–F10", "group": "F", "length_ang": 2.123, "bond_order": 0.36, "charge": -0.69, "hydrogen_bonds_accepted": 1, "angle_from_the_leaving_atom": 84}, {"atoms": "In6–F11", "group": "F", "length_ang": 2.081, "bond_order": 0.42, "charge": -0.74, "hydrogen_bonds_accepted": 0, "angle_from_the_leaving_atom": 86}]}, {"point": "saddle 5", "what": "Between the two ends of its descents, In6–O5 breaks.", "unstable_mode_per_cm": "72i", "that_mode_mostly_changes": ["O5–In6"], "free_energy_at_25_C_kJ_per_mol": {"ωB97M-V": -37.4, "PBE0-D3(BJ)": -17.5, "r²SCAN-D4": -52.6, "LC-ωPBE-D3(BJ)": -24.7, "ωB97M-V in C-PCM": -76.6}, "energy_without_thermal_terms_by_ωB97M-V_kJ_per_mol": -118.8, "centre": "In6", "centre's_charge": 1.61, "centre's_neighbours": [{"atoms": "In6–O5", "group": "OH₂(In), which leaves", "length_ang": 2.788, "bond_order": 0.08, "charge": -0.72, "hydrogen_bonds_accepted": 0}, {"atoms": "In6–O7", "group": "OH", "length_ang": 2.131, "bond_order": 0.44, "charge": -0.92, "hydrogen_bonds_accepted": 1, "angle_from_the_leaving_atom": 88}, {"atoms": "In6–O8", "group": "OH", "length_ang": 2.111, "bond_order": 0.46, "charge": -0.93, "hydrogen_bonds_accepted": 1, "angle_from_the_leaving_atom": 82}, {"atoms": "In6–F9", "group": "F", "length_ang": 2.069, "bond_order": 0.44, "charge": -0.73, "hydrogen_bonds_accepted": 0, "angle_from_the_leaving_atom": 165}, {"atoms": "In6–F10", "group": "F", "length_ang": 2.109, "bond_order": 0.37, "charge": -0.71, "hydrogen_bonds_accepted": 1, "angle_from_the_leaving_atom": 63}, {"atoms": "In6–F11", "group": "F", "length_ang": 2.128, "bond_order": 0.36, "charge": -0.69, "hydrogen_bonds_accepted": 1, "angle_from_the_leaving_atom": 84}]}, "the products' complex"], "barrier_at_25_C_kJ_per_mol": {"ωB97M-V": 46.5, "PBE0-D3(BJ)": 46.6, "r²SCAN-D4": 44.6, "LC-ωPBE-D3(BJ)": 44.8, "ωB97M-V in C-PCM": 53.3}}, "net_reaction": {"about": "That bond's reaction with the neutral reagent, between separate molecules in the continuum with no explicit water, each at 1 mol/L but for water, which is pure. The form of [OH][In]([OH])(<-[OH2])[O][In]([OH])(<-[OH2])[F] that is used has OH(In) and OH(In)(In) in place of the named form's O(In)(In) and OH₂(In), since none was found that is clearly lower by ωB97M-V. Against eight measured equilibria, ωB97M-V's net reactions are 28 kJ/mol (109%) too favourable for the four in which HF replaces a borate's OH, and 6 (47%) off on average for the rest. Against the NBS tables (Wagman et al., J. Phys. Chem. Ref. Data 11, Suppl. 2, 1982), ωB97M-V in SMD hydrates a lone HF 14 kJ/mol (43%) too weakly, and a water 4 kJ/mol (16%) too strongly, which by itself makes the side with HF too high.", "smiles": "F + [OH][In]([OH])(<-[OH2])[O][In]([OH])(<-[OH2])[F] >> [OH][In](<-[OH2])([F])[F] + [OH][In]([OH])([OH])<-[OH2]", "free_energy_at_25_C_kJ_per_mol": {"ωB97M-V": -1.0, "PBE0-D3(BJ)": 4.0, "r²SCAN-D4": 3.9, "LC-ωPBE-D3(BJ)": -2.4, "CCSD(T)": 1.0, "ωB97M-V in C-PCM": 7.0}, "energy_without_thermal_terms_by_ωB97M-V_kJ_per_mol": 25.1}, "other_saddles_or_held_points": {"about": "These are the structures' own B3LYP-D4 energies, with no thermal terms, above the reactants' complex. None is on the paths above.", "list": [{"between": ["the products' complex", "intermediate 1"], "is_a_saddle": true, "energy_kJ_per_mol": 24.4, "changing_bonds_ang": ["O–In 2.95"]}, {"between": ["the products' complex", "an intermediate with the bond whole, and a new group other than water on the metal"], "is_a_saddle": true, "energy_kJ_per_mol": 48.1, "changing_bonds_ang": ["O–In 3.27"]}, {"between": ["intermediate 1", "an intermediate with the bond whole, and a new group other than water on the metal"], "is_a_saddle": true, "energy_kJ_per_mol": 51.6, "changing_bonds_ang": ["O–H 1.24", "O–H 1.38", "O–H 1.09", "O–H 1.19"]}]}, "starts_in_the_search": 10630, "series": ["M(OH)F(H₂O)–OM(OH)₂(H₂O), in which what changes is the element M", "In(OH)F(H₂O)–OIn(OH)₂(H₂O) with each etchant"], "structures_ang": {"the separate cluster": ["O 1.362 -1.189 -1.980", "In 1.583 -0.942 0.025", "O 3.038 -1.439 1.338", "O -0.219 -1.883 0.859", "O 0.842 1.060 0.247", "In -1.129 1.409 -0.484", "O -1.725 3.348 -0.509", "O -2.070 -0.163 0.486", "F -0.717 0.744 -2.386", "H 0.657 -0.564 -2.248", "H 3.899 -1.431 0.889", "H -0.157 -2.095 1.805", "H -1.025 -1.245 0.742", "H -2.484 3.456 0.086", "H -2.840 -0.479 -0.012", "H 0.984 1.413 1.141"], "the reactants' complex": ["O -1.726 -0.303 2.193", "In -0.782 -1.725 0.994", "O 1.111 -1.502 2.222", "O -0.780 -3.759 1.232", "O 0.338 -0.784 -0.547", "In -0.052 1.335 -0.962", "O -0.360 1.723 1.246", "O -2.029 0.770 -1.447", "F -0.263 3.345 -1.422", "F 1.974 0.847 2.043", "F 3.187 0.539 -2.389", "O 2.110 1.693 -0.410", "O 0.817 0.878 -3.004", "O -2.525 -1.524 -0.455", "H -2.673 -0.278 1.989", "H 0.993 -1.713 3.162", "H 1.482 -0.550 2.180", "H -1.580 -4.132 0.832", "H -0.990 1.029 1.627", "H -2.666 1.455 -1.195", "H 2.675 1.202 -1.089", "H 1.290 -0.924 -0.425", "H 0.513 1.489 1.673", "H 2.251 1.304 0.497", "H 1.829 0.721 -2.859", "H 0.740 1.627 -3.616", "H -2.390 -0.592 -0.892", "H -2.493 -2.170 -1.178"], "saddle 1": ["O -0.414 -2.281 1.053", "In -0.515 -0.200 1.472", "O -1.968 0.450 -0.116", "O 3.238 -0.789 -2.074", "O 1.152 -0.005 0.120", "In 1.177 -0.546 -1.963", "O 0.108 -2.393 -1.443", "O 0.662 1.577 -2.363", "F 0.945 -0.900 -3.987", "F -1.624 -0.784 -2.250", "F -0.806 2.737 -0.701", "O 1.131 -0.323 3.126", "O -1.848 -0.119 3.072", "O -0.114 2.093 1.674", "H -1.250 -2.722 1.265", "H -1.678 1.364 -0.379", "H -0.074 -2.416 -0.424", "H 0.058 2.052 -1.684", "H -0.755 -2.040 -1.810", "H 1.926 -0.792 2.824", "H 0.260 1.713 -3.236", "H -2.733 0.085 2.733", "H 0.833 -0.806 3.915", "H 1.612 0.839 0.246", "H -1.865 -0.090 -0.979", "H 3.613 -0.693 -1.185", "H -0.717 2.501 2.316", "H -0.352 2.486 0.779"], "intermediate 1": ["O -0.537 -4.239 0.921", "In -0.624 -2.206 0.685", "O -2.135 -2.285 -1.006", "O -1.918 -0.885 1.647", "O 0.612 -1.224 -0.735", "In 0.049 0.796 -1.385", "O -1.838 0.041 -1.994", "O -0.691 1.256 0.730", "F -0.343 2.830 -1.818", "F 1.565 0.794 1.981", "F 1.022 0.544 -3.208", "O 2.061 1.391 -0.474", "O 1.829 4.070 -1.016", "O 1.004 -1.656 2.181", "H 0.182 -4.460 1.532", "H -1.909 -2.932 -1.692", "H -1.282 0.511 1.066", "H -2.819 -1.012 1.313", "H -2.069 -1.348 -1.453", "H 0.112 1.184 1.317", "H 2.003 1.188 0.506", "H 1.543 -1.243 -0.464", "H -2.555 0.636 -1.728", "H 2.157 2.373 -0.554", "H 0.947 3.750 -1.337", "H 1.635 4.627 -0.248", "H 1.244 -0.666 2.132", "H 0.755 -1.834 3.101"], "saddle 2": ["O 0.799 -1.958 1.614", "In 0.261 0.088 1.521", "O -1.540 -0.455 0.306", "O -0.571 2.232 1.208", "O 1.440 0.415 -0.268", "In 1.278 -0.704 -2.108", "O 1.236 -2.528 -0.857", "O 0.036 0.790 -2.901", "F 1.120 -1.963 -3.758", "F -1.140 -2.100 -1.516", "F 3.272 -0.331 -2.530", "O 1.489 0.988 2.956", "O -1.637 1.835 -1.201", "O -1.362 -0.088 3.187", "H 1.536 -2.078 2.232", "H -1.806 0.335 -0.221", "H 1.188 -2.313 0.146", "H 0.142 2.889 1.243", "H 0.272 -2.694 -1.075", "H -1.016 1.463 -1.914", "H -0.378 0.483 -3.722", "H -2.336 2.327 -1.654", "H 2.143 0.342 3.260", "H 1.504 1.361 -0.470", "H -1.374 -1.171 -0.409", "H -0.949 2.280 0.288", "H -2.265 -0.099 2.828", "H -1.341 0.654 3.814"], "intermediate 2": ["O -0.184 2.400 2.563", "In -0.193 0.833 1.175", "O 1.296 -0.439 2.038", "O -1.777 -0.119 2.653", "O -0.738 -0.881 -0.023", "In 0.570 -1.937 -1.383", "O 1.813 -2.341 0.453", "O 1.997 -0.203 -1.613", "F 1.910 -2.967 -2.595", "F -0.598 -3.654 -1.183", "F -0.522 -1.090 -2.983", "O 0.881 1.745 -0.455", "O -2.112 1.758 0.107", "O -1.030 1.499 -2.377", "H -0.200 3.241 2.083", "H 2.082 0.063 2.296", "H 1.635 -1.572 1.142", "H -2.284 -0.835 2.236", "H 1.568 -3.168 0.896", "H 1.629 0.634 -1.130", "H 2.856 -0.398 -1.209", "H -2.924 1.257 0.284", "H 1.422 2.500 -0.182", "H -1.593 -0.736 -0.453", "H -1.923 1.637 -0.863", "H -2.441 0.517 2.967", "H -0.242 1.701 -1.813", "H -0.897 0.554 -2.634"], "saddle 3": ["O -0.818 2.135 2.023", "In 0.862 0.871 0.910", "O 2.006 2.546 1.391", "O 2.326 -0.311 -0.106", "O -0.676 -0.526 0.906", "In -0.789 -1.789 -1.989", "O 1.377 -1.298 -2.201", "O -1.155 0.202 -2.480", "F -0.653 -3.039 -3.616", "F -0.275 -2.958 -0.362", "F -2.827 -2.204 -1.675", "O 0.029 1.870 -0.949", "O 1.477 -0.033 3.015", "O -3.300 -0.450 0.348", "H -1.531 1.560 2.346", "H 2.917 2.392 1.100", "H 1.802 -0.880 -1.328", "H 3.104 0.227 -0.316", "H 1.895 -2.094 -2.397", "H 0.714 2.311 -1.473", "H -2.105 0.377 -2.402", "H -0.500 2.614 2.805", "H -0.439 1.207 -1.581", "H 0.725 -0.430 3.486", "H -0.361 -1.432 0.734", "H 1.831 0.641 3.619", "H -3.301 -1.091 -0.396", "H -2.335 -0.418 0.590"], "the products' complex": ["O -0.417 -1.181 -1.027", "In 1.932 0.913 0.852", "O 1.101 -0.479 2.160", "O 3.274 2.316 1.535", "O 0.200 2.297 1.153", "In -2.376 -0.492 -0.131", "O -1.448 -0.630 1.935", "O -1.699 1.518 -0.286", "F -4.193 0.059 0.756", "F -2.811 -2.520 0.088", "F -3.227 -0.508 -2.090", "O -1.477 -1.853 -3.489", "O 3.610 -0.676 0.385", "O 1.437 0.644 -1.154", "H 0.288 -0.455 -1.111", "H 1.516 -1.347 2.041", "H -0.424 -0.599 2.005", "H 4.166 1.936 1.517", "H -1.722 -1.445 2.384", "H -1.144 -1.316 -4.223", "H -2.453 2.119 -0.194", "H -0.626 1.978 0.583", "H -2.219 -1.324 -3.092", "H -0.097 2.332 2.076", "H 4.218 -0.829 1.127", "H 4.176 -0.413 -0.360", "H 1.018 1.449 -1.493", "H -0.602 -1.492 -1.946"], "saddle 4": ["O 0.621 -0.898 -2.266", "In 0.473 0.871 1.054", "O 0.964 -1.011 1.971", "O -0.773 1.416 2.656", "O -1.319 -0.180 -0.091", "In -1.026 -2.050 -1.312", "O 1.847 0.411 -0.520", "O 0.540 -2.679 0.146", "F -2.498 -2.977 -0.168", "F -2.361 -1.335 -2.741", "F -0.564 -3.747 -2.426", "O -1.902 1.779 -1.369", "O 2.268 2.009 2.084", "O -0.053 2.681 -0.069", "H 2.538 -0.179 -0.183", "H 0.389 -1.165 2.735", "H 0.351 -3.548 0.531", "H -1.156 2.287 2.478", "H 2.147 2.094 3.045", "H -1.668 1.662 -2.303", "H 0.696 -2.014 0.950", "H -2.015 -0.339 0.568", "H 3.117 1.548 1.975", "H -1.695 0.718 -0.782", "H 1.154 -0.331 -1.549", "H 0.694 2.941 -0.629", "H -1.049 2.301 -0.867", "H 0.283 -0.265 -2.919"], "intermediate 3": ["O -1.695 2.483 0.353", "In 0.271 1.789 0.467", "O 1.190 3.603 0.987", "O 1.933 0.492 0.538", "O -1.030 -0.261 -0.085", "In -0.286 -1.973 -1.554", "O 1.822 -1.540 -0.932", "O -0.182 -0.337 -2.893", "F 0.394 -3.515 -2.771", "F -0.313 -3.166 0.202", "F -2.305 -2.368 -1.870", "O 0.603 1.801 -1.769", "O -0.955 -1.638 2.198", "O -0.115 0.992 2.657", "H -1.687 3.446 0.458", "H 2.142 3.457 1.094", "H 1.877 -0.707 -0.299", "H 2.106 0.226 1.453", "H 2.197 -2.281 -0.432", "H 0.288 0.931 -2.245", "H 0.397 -0.552 -3.639", "H -1.769 -1.955 2.618", "H 0.125 2.528 -2.196", "H -1.884 0.089 -0.393", "H -1.210 -0.688 0.796", "H -0.677 -2.349 1.557", "H -0.862 1.450 3.074", "H -0.375 0.042 2.627"], "saddle 5": ["O -0.653 2.840 0.076", "In 0.657 1.354 0.755", "O 0.770 1.634 2.825", "O 2.083 -0.331 1.024", "O -0.943 -0.229 0.723", "In -0.522 -2.515 -0.817", "O 1.547 -2.384 -0.326", "O -0.188 -1.089 -2.337", "F -0.482 -4.451 -1.547", "F -1.003 -2.805 1.215", "F -2.611 -2.356 -1.193", "O 1.076 0.891 -1.394", "O 2.580 2.664 0.472", "O -3.389 -0.043 -0.276", "H -0.990 3.337 0.835", "H 0.185 2.364 3.076", "H 1.856 -1.200 0.478", "H 2.128 -0.598 1.955", "H 1.809 -3.156 0.197", "H 0.536 0.091 -1.790", "H -1.042 -0.789 -2.685", "H 2.649 3.051 -0.417", "H 0.878 1.653 -1.960", "H -1.872 -0.022 0.415", "H -0.994 -1.004 1.325", "H 2.593 3.421 1.081", "H -3.452 0.593 -1.004", "H -3.206 -0.922 -0.707"]}, "run_times": ["search by a learned potential (OrbMol-v2) plus a model of solvation (28 atoms): 711 s on 32 vCPUs (AMD EPYC).", "convergence of saddles, with the descents to their ends, by B3LYP-D4 in C-PCM water, in PySCF, 15 runs (28 atoms): 523 to 1,301 s each on 16 vCPUs (AMD EPYC, Intel Xeon).", "relaxation of the lowest candidates by B3LYP-D4 in C-PCM water, in PySCF, 9 runs (28 atoms): 81 to 806 s each on 16 vCPUs (AMD EPYC, Intel Xeon).", "search by a learned potential (OrbMol-v2) plus a model of solvation, 7 runs (12 to 28 atoms): 52 to 2,374 s each on 16 vCPUs (AMD EPYC, Intel Xeon).", "vibrations by B3LYP-D4 in C-PCM water, in PySCF, 12 runs (28 atoms): 673 to 1,630 s each on 32 vCPUs (AMD EPYC, Intel Xeon).", "def2-TZVPD single points in PySCF, in four functionals in SMD water, and in ωB97M-V also in C-PCM and a vacuum, 23 runs (28 atoms): 791 to 1,541 s each on 8 vCPUs (AMD EPYC, Intel Xeon).", "relaxation of the lowest candidates by B3LYP-D4 in C-PCM water, in PySCF, 2 runs (16 atoms): 191 to 359 s each on 8 vCPUs (AMD EPYC).", "vibrations by B3LYP-D4 in C-PCM water, in PySCF, 2 runs (16 atoms): 294 to 314 s each on 16 vCPUs (AMD EPYC).", "def2-TZVPD single points in PySCF, in four functionals in SMD water, and in ωB97M-V also in C-PCM and a vacuum, 7 runs (2 to 16 atoms): 11 to 445 s each on 4 vCPUs (AMD EPYC, Intel Xeon).", "relaxation of the lowest candidates by B3LYP-D4 in C-PCM water, in PySCF, 8 runs (2 to 12 atoms): 12 to 154 s each on 4 vCPUs (AMD EPYC, Intel Xeon).", "vibrations by B3LYP-D4 in C-PCM water, in PySCF, 6 runs (2 to 12 atoms): 7 to 196 s each on 4 vCPUs (AMD EPYC, Intel Xeon).", "search by a learned potential (OrbMol-v2) plus a model of solvation, 3 runs (2 to 10 atoms): 11 to 211 s each on 4 vCPUs (AMD EPYC)."]}